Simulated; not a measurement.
{"formula": "K2MnI2Br2", "space_group": "C2/m", "property": "magnetic ground state among collinear orders", "method": {"name": "r²SCAN+U+rVV10 (U = 1.7 eV on Mn)", "program": "dft", "known_error": "On oxides and halides with a U in our tests, it told rightly whether a magnet has a net moment or is an antiferromagnet in 158 of 184, missed measured ordered moments by 0.3 μB on average, and gave an order to 10 of 11 that really have none. Its competing phases and elements may have used any of our builds. Put on one zero, their energies agreed within 0.13 meV per atom in nine of ten, but about one magnetic run in fifty ended in another state."}, "notes": ["The moments are spins alone, and a site's is that within a sphere whose radius is about 0.4 of its atom's shortest bond.", "The values with spin–orbit coupling rest on a further run, with no atom moved and the spins started along c. All the others leave it out.", "In our tests on five chlorides and bromides, the gap in r²SCAN with a U was up to 1.5 eV too narrow.", "With spin–orbit coupling a gap in r²SCAN+U+rVV10 is usually too narrow, so it needn't be nearer the real one than the gap without."], "caution": "Some of these results are doubtful; see the notes after them.", "values": {"magnetic_order": "antiferromagnetic", "kind_of_order_is_decided_in_this_method": true, "net_moment_μB_per_formula_unit": 0.0, "site_moments_μB": {"Mn": [4.5, -4.5]}, "with_spin_orbit": {"sizes_of_spin_moments_μB": {"Mn": 4.5}}, "without_it_on_the_same_k_points": {"sizes_of_spin_moments_μB": {"Mn": 4.5}}, "list_of_orders": [{"order": "the ground state's order (spins opposed in all of the Mn–Mn pairs at 4.37 Å, all at 8.06 Å and half at 8.33 Å)", "energy_meV_per_magnetic_atom": -2.3}, {"order": "spins opposed in all of the Mn–Mn pairs at 4.37 Å, none at 8.06 Å and half at 8.33 Å", "energy_meV_per_magnetic_atom": -1.9}, {"order": "spins opposed in none of the Mn–Mn pairs at 4.37 Å, all at 8.06 Å and none at 8.33 Å", "energy_meV_per_magnetic_atom": -0.8}, {"order": "spins opposed in none of the Mn–Mn pairs at 4.37 Å, all at 8.06 Å and all at 8.33 Å", "energy_meV_per_magnetic_atom": -0.8}, {"order": "parallel spins", "energy_meV_per_magnetic_atom": 0}]}, "structure": {"cell": {"a": 16.08, "b": 4.369, "c": 8.055, "beta": 119.77}, "sites": [["K", "4i", 0.153, 0, 0.6133], ["Mn", "2a", 0, 0, 0], ["I", "4i", 0.4747, 0, 0.2286], ["Br", "4i", 0.1823, 0, 0.2353]], "relaxed_in": "r²SCAN+U+rVV10 (U = 1.7 eV on Mn)", "starting_structure": "a calculated one from the Alexandria database"}, "ground_state": {"method": "r²SCAN+U+rVV10", "program": "dft", "energy_above_hull_meV_per_atom": 52}, "notes_on_the_results": {"notes": ["By their coarse meshes of k-points, the list's energies can be several meV off.", "Spins are opposed in all of the Mn–Mn pairs at 4.37 Å. The spins form alternating (1 1 −1) layers, 3.8 Å apart.", "This is the lowest state found from six collinear starts. The list's distances and energies, per Mn, are from rougher runs with fewer k-points, on the structure relaxed from parallel spins. With the full k-points, and relaxed only where that promised a gain, this state lies 2.3 meV per Mn below parallel spins. Relaxing this order promised next to no gain, so its structure is the one to which the parallel start relaxed. The list leaves out further states, from −0.3 up."]}}